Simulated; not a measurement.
{"formula": "Ce3Tl", "space_group": "Pm-3m", "property": "orbital make-up of the electronic states", "method": {"name": "r²SCAN, with Löwdin's projections of the states", "program": "our DFT code", "known_error": "In our tests on 61 crystals, our DFT code and VASP agreed within 0.05 eV on a centre and 1 point on a share nine times in ten, but another choice of orbitals often changes a share by 10 to 60% of itself, and typically moves a centre by 0.1 eV, or by 0.3 for an early metal's d and 0.7 for a metal's p."}, "notes": ["Our DFT code projects the states on free atoms' orbitals, made orthogonal by Löwdin's method, and our own script averages over energy, so counts and shares are approximate.", "A shell's centre is the mean energy of the middle 80% of its filled states, over all its element's atoms, and its marks are the means around their 10% and 90% points. Its count includes its share of the bonds, so a formally empty shell has one too.", "Energies are from the Fermi level, and states are counted down to −12 eV, or −17 for Ce 5d, Tl 6s and Tl 6p. A shell may have gaps between its marks, so its centre is a mean and needn't be a level. Weight in a distant band can pull a mark far out, and the centre too.", "Densities of states are of both spins, and are converged to about 5%, except beside narrow peaks and in dips. Those at the Fermi level are averaged over about 0.1 eV, so beside a steep edge they take in its tail.", "The rest of the states lies in shells that aren't named, such as most elements' outer s, or in no orbital, as between the atoms. Most metals' empty p shells aren't projected on, so their neighbours' counts and shares take in part of that weight.", "The d shell of Ce is wide enough to take in part of the neighbours' states, so its weight in the filled states and at the Fermi level can be too high.", "These states are calculated without spin–orbit coupling, which would split Ce 4f and Tl 6p.", "The remaining notes are on the crystal's structure and ground state.", "r²SCAN leaves the 4f electron of trivalent Ce at the Fermi level, which can make an insulator a metal. A partly filled 4f shell has several states in r²SCAN, and a calculation can end in one that is up to 0.1 eV per atom above the lowest.", "r²SCAN can give a metal moments that are too large, or that the real one lacks, and can choose the wrong order."], "caution": "The crystal's structure or ground state is in some doubt; see the notes after the results.", "structure": {"cell": {"a": 4.906}, "sites": [["Ce", "3c", 0, 0.5, 0.5], ["Tl", "1a", 0, 0, 0]], "relaxed_in": "r²SCAN", "starting_structure": "a measured one from the Crystallography Open Database"}, "values": {"filled_shells": {"Ce 5d": {"electrons_per_atom": 2.2, "centre_eV": -1.22, "lower_mark_eV": -3.7, "upper_mark_eV": -0.4}, "Ce 4f": {"electrons_per_atom": 1.2, "centre_eV": -0.35, "lower_mark_eV": -1.0, "upper_mark_eV": -0.1}, "Tl 6s": {"electrons_per_atom": 1.3, "centre_eV": -6.53, "lower_mark_eV": -6.9, "upper_mark_eV": -5.9}, "Tl 6p": {"electrons_per_atom": 2.1, "centre_eV": -1.23, "lower_mark_eV": -2.2, "upper_mark_eV": -0.4}}, "states_at_the_fermi_level_per_eV_per_atom": 1.91, "mean_states_per_eV_per_atom_in_ranges_from_the_fermi_level": {"−1.5 to 0 eV": 1.64, "−0.3 to 0 eV": 1.99, "0 to 0.3 eV": 1.18, "0 to 1.5 eV": 4.96}, "shares_at_the_fermi_level_percent": {"Ce 4f": 72, "Ce 5d": 23, "Tl 6p": 2, "the rest": 3}, "states_at_the_fermi_level_per_eV_per_atom_of_its_element": {"Ce 5d": 0.58, "Ce 4f": 1.84, "Tl 6s": 0.006, "Tl 6p": 0.18}}, "ground_state": {"method": "r²SCAN", "program": "our DFT code", "energy_above_hull_meV_per_atom": 0, "magnetic_order": "ferromagnetic", "kind_of_order_is_decided_in_this_method": false}, "notes_on_the_results": {"notes": ["Within 1.5 eV of the Fermi level the density of states, per eV and atom and averaged over about 0.1 eV, is highest (9.46) at +1.40 eV. Within 1.5 eV of the Fermi level it is lowest (0.99) at +0.20 eV.", "The remaining notes are on the crystal's structure and ground state.", "Its volume ends 6% smaller than in the measured structure from which it began, which is beyond the usual error.", "The magnetic order is undecided, since the states that were compared may fill their orbitals differently."]}, "run_times": {"this_property": ["Our DFT code, r²SCAN single point with density of states (4 atoms, 7×7×7 k-mesh, 14×14×14 k-mesh for the density of states, spin-polarised): 30 s on 4 vCPUs (AMD EPYC)."]}}